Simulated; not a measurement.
{"formula": "Ta2VMn3", "space_group": "P6_3/mmc", "property": "altermagnetism and spin splitting", "method": {"name": "r²SCAN", "program": "dft", "known_error": "Its classing of a given order agreed with a second analysis for all 137 antiferromagnets in our tests, so it is as sure as the calculated order and structure."}, "notes": ["The values leave out spin–orbit coupling.", "The remaining notes are on the crystal's structure and ground state.", "r²SCAN can give a metal moments that are too large, or that the real one lacks, and can choose the wrong order."], "caution": "The crystal's structure or ground state is in some doubt; see the notes after the results.", "values": {"is_altermagnet": false, "largest_spin_moment_within_a_sphere_μB": 2.42, "best_other_order_less_best_altermagnet_meV_per_magnetic_atom": -95}, "structure": {"cell": {"a": 4.966, "c": 7.996}, "sites": [["Ta", "4f", "1/3", "2/3", 0.0664], ["V", "2a", 0, 0, 0], ["Mn", "6h", 0.8282, 0.6564, 0.25]], "relaxed_in": "r²SCAN", "starting_structure": "a calculated one from the Open Quantum Materials Database"}, "ground_state": {"method": "r²SCAN", "program": "dft", "energy_above_hull_meV_per_atom": 21, "magnetic_order": "antiferromagnetic"}, "notes_on_the_results": {"notes": ["In the calculated order, spins are opposed in 2/3 of the Mn–Mn pairs at 2.41 Å and in all of the Mn–V pairs at 2.49 Å. The real crystal's pattern can be another.", "It isn't an altermagnet, since a translation takes one spin's atoms to the other's, which makes the two spins' bands the same at every k-point. Of the orders that were searched, the best altermagnet lies 95 meV per V or Mn atom higher. That compares the best order of each sort on the structure and k-points of the search's rougher runs, and so leaves out what each gains by relaxing.", "The remaining notes are on the crystal's structure and ground state.", "In its magnetic order, a distortion strains the crystal by up to 1.1% and shifts atoms by up to 0.04 Å, which is averaged out in the structure that is given."]}}